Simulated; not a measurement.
{"formula": "CaAu2Sb", "space_group": "Pmmm", "property": "Bader charges", "method": {"name": "r²SCAN, with Bader's analysis of the density", "program": "our DFT code", "known_error": "In our tests on over 100 crystals, our DFT code's and VASP's mean charges of an element differed by 0.01 e in the median, and by about 0.3 e at most, in perchlorates, where our DFT code's match a calculation with all the electrons."}, "notes": ["A Bader charge is not an oxidation state: in a salt it's usually smaller, and in an alloy it also counts how the atoms share the space.", "Our own script averages the atoms' charges, and gives any maximum of the density on a bond between two like atoms of a non-metal or metalloid to those atoms.", "Electrons between the atoms, as in an electride, count as an atom's unless the density has a maximum there.", "The values leave out spin–orbit coupling."], "structure": {"cell": {"a": 3.467, "b": 4.711, "c": 5.707}, "sites": [["Ca", "1a", 0, 0, 0], ["Au", "2t", 0.5, 0.5, 0.2358], ["Sb", "1d", 0.5, 0, 0.5]], "relaxed_in": "r²SCAN", "starting_structure": "a calculated one from the Alexandria database"}, "values": {"mean_charges_e": {"Ca": 1.44, "Au": -0.64, "Sb": -0.16}, "mean_basin_volumes_Å3": {"Ca": 13.5, "Au": 26.1, "Sb": 27.5}}, "ground_state": {"method": "r²SCAN", "program": "our DFT code", "energy_above_hull_meV_per_atom": 95, "magnetic_order": "none"}, "run_times": {"this_property": ["Our DFT code, r²SCAN single point with Bader charges (4 atoms, 2,240 k-points): 32 s on 4 vCPUs (Intel Xeon)."]}}